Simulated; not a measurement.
{"formula": "LaScO3", "space_group": "Pnma", "property": "quasiparticle band gap", "method": {"name": "G₀W₀ from r²SCAN with the DFT code's correction for the incomplete basis and the self-energy's off-diagonal terms, without phonons or spin–orbit coupling, but for the values that name the coupling", "program": "The DFT code, with the basis correction and the off-diagonal terms from", "known_error": "In our tests on 3 compounds of La or Th, G₀W₀ from r²SCAN with the basis correction and the off-diagonal terms missed 3 measured band gaps by 0.4 eV on average (by 7% in the median) and by 0.6 at worst, and was always too wide. Spin–orbit coupling was included in those tests."}, "notes": ["For the gap with spin–orbit coupling, each band edge is moved as the coupling moves it in r²SCAN.", "Excitons absorb light below this gap: by some tens of meV in a covalent semiconductor, by up to several tenths of an eV in an oxide, and by 1 to 4 eV where molecular ions or separate groups, such as NO₂⁻ or VO₄³⁻, hold them.", "Coordinates of k are in the reciprocal axes of the conventional cell."], "values": {"band_gap_eV": 6.43, "gap_type": "direct, or nearly so", "valence_top_at": "Γ", "conduction_bottom_at": "Γ", "least_direct_gap_eV": 6.43, "numerical_error_eV": 0.26, "quasiparticle_weight_at_valence_top": 0.77, "quasiparticle_weight_at_conduction_bottom": 0.79, "gap_between_the_same_states_in_r²SCAN_eV": 4.5, "gap_between_the_same_states_with_bare_exchange_eV": 17.2, "band_gap_with_spin_orbit_eV": 6.42, "least_direct_gap_with_spin_orbit_eV": 6.42}, "measured": ["The measured band gap is about 6 eV, at an unstated temperature, by optical measurement, taken here to be of the form with space group Pnma (quoted by He and Franchini, arXiv:1209.0486, 2012).", "A measured gap includes the effects of vibrations and of spin–orbit coupling, which usually narrow it, and an optical one is lower again by the exciton's binding. Where the gap is indirect, a value that isn't said to be direct or indirect may be the lowest direct gap.", "Measured: band gap 6.0 eV (onset of optical conductivity)."], "structure": {"cell": {"a": 5.796, "b": 8.097, "c": 5.678}, "sites": [["La", "4c", 0.0438, 0.25, 0.4891], ["Sc", "4a", 0, 0, 0], ["O", "4c", 0.4679, 0.25, 0.598], ["O", "8d", 0.2042, 0.5522, 0.7043]], "relaxed_in": "r²SCAN", "starting_structure": "a measured one from the Crystallography Open Database"}, "ground_state": {"method": "r²SCAN", "program": "dft", "energy_above_hull_meV_per_atom": 0, "band_gap_eV": 4.5, "magnetic_order": "none"}, "notes_on_the_results": {"notes": ["Other k-points, in another valley or along a flat band, lie so near an edge in energy that whether the gap is direct is too close to tell. Taken at face value, the valence band is 0.03 eV lower at a point near k = (0.09, 0, 0.24) than at Γ, and the conduction band is 0.05 eV higher at a point near k = (0.13, 0.04, 0.21) than at Γ.", "On 27 k-points, with the screening and the empty bands cut off at 100 eV, G₀W₀'s gap is an unconverged 6.72 eV between the two states that form the edges with the basis correction, but before the bands mix. Extrapolating the mesh, from 8 and 27 points, changes that by 0.00 eV. The DFT code's own correction for the incomplete basis, taken from two further runs on that finer mesh, one without it and one with it and with the program's own choice of bands and screening cutoff, changes it by −0.01 eV. The self-energy's off-diagonal terms, which let the bands mix, are from one more run on that mesh, with more bands, and change the gap by −0.28 eV. The numerical error is about ±0.26 eV, mostly from the basis. The basis's share of that error isn't measured for this crystal, but is taken as 40% of the correction, and at least 0.25 eV. That of the mixing is taken as 1% of the gap.", "r²SCAN can mix the empty f levels of La with the d levels, which the off-diagonal terms can undo.", "The weights Z, the gaps between the same states and any remark on the bands' order are for the states before they mix.", "The compact f levels of La converge very slowly with the basis in GW, so where they form a band edge, the gap rests on the DFT code's correction for that basis, and may be off by a few tenths of an eV.", "Spin–orbit coupling changes r²SCAN's gap by under 0.02 eV.", "The quasiparticle equation is linearised, but for the off-diagonal terms' effect, which is the difference between its roots with and without them. The weights Z are from the runs without the basis correction.", "The DFT code gives the quasiparticle levels and their correction for the basis, and our own scripts extrapolate them in k-points and interpolate them onto a denser mesh of k-points."]}, "run_times": {"this_property": ["G₀W₀@r²SCAN quasiparticle energies with their ground state (20 atoms, 8 k-points, 685 bands, 100 eV screening cutoff): 44 s on 4 vCPUs (AMD EPYC).", "G₀W₀@r²SCAN quasiparticle energies with their ground state (20 atoms, 3×3×3 k-mesh, 685 bands, 100 eV screening cutoff): 27 s on 16 vCPUs (AMD EPYC).", "r²SCAN single point with band energies (20 atoms, 36 k-points, bands at 8 k-points): 12 s on 4 vCPUs (AMD EPYC).", "G₀W₀@r²SCAN quasiparticle energies without the basis correction, with their ground state (20 atoms, 3×3×3 k-mesh, 685 bands, 100 eV screening cutoff): 4.5 min on 4 vCPUs (Intel Xeon).", "G₀W₀@r²SCAN quasiparticle energies with the basis correction, with their ground state (20 atoms, 3×3×3 k-mesh, 512 bands, 100 eV screening cutoff): 8.0 min on 4 vCPUs (Intel Xeon).", "G₀W₀@r²SCAN quasiparticle energies with the basis correction and off-diagonal terms, with their ground state (20 atoms, 3×3×3 k-mesh, 623 bands, 100 eV screening cutoff): 20 min on 4 vCPUs (Intel Xeon).", "r²SCAN+SOC single point with band energies (20 atoms, 36 k-points, with a search for the band edges over many further k-points): 24 s on 16 vCPUs (AMD EPYC).", "Together these used 2.4 vCPU-hours."]}}